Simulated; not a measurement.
{"formula": "ZrSe2S", "space_group": "P2_1/m", "property": "one free layer's structure and bands, and the energy to peel it off the crystal", "method": {"name": "r²SCAN+rVV10, with HSE06 for the gap that is marked so", "program": "dft", "known_error": "In our tests its exfoliation energies lay within the wide scatter of measurements for three crystals and 35% under the one measurement for a fourth, the gaps of 11 monolayers were on average a fifth narrower than tunnelling spectra give on a substrate (which itself narrows them), and the ionisation energies of three dichalcogenides were within 0.15 eV of the usual values on a substrate, so that with the narrow gaps their affinities came out 0.4 to 0.6 eV too large, while wide-gap BN's ionisation energy was 1.5 eV too small. Those tests were all without HSE06."}, "notes": ["X lies along the layer's a, and Y along its b.", "The layer's values leave out spin–orbit coupling.", "The shortest contact between the crystal's layers is Se–Se.", "The layer was relaxed with about 14 Å of vacuum between its images, keeping its symmetry, and wasn't tested for distortions or unstable vibrations. Its cell is converged to about 0.3% by its stress, with any steps made between relaxations in fixed cells.", "The space group and the ground state are the bulk crystal's, as are the sizes of the errors in the later notes, though their warnings about the method hold for the layer too."], "caution": "Some of these results are doubtful; see the notes after them.", "values": {"exfoliation_energy_meV_per_Å2": 21.3, "exfoliation_energy_meV_per_atom": 52, "layer_band_gap_eV": 0.96, "layer_gap_is_direct": false, "layer_least_direct_gap_eV": 1.15, "layer_valence_top_at": "Γ", "layer_conduction_bottom_at": "Y", "layer_band_gap_hse06_eV": 1.47, "layer_ionisation_energy_eV": 5.89, "layer_electron_affinity_eV": 4.93, "layer_magnetic_order": "none", "layer_thickness_between_outermost_nuclei_Å": 6.06, "layer_strain_when_freed_percent": {"least": 0.0, "greatest": 0.3}, "layer_spacing_in_the_crystal_Å": 9.28, "shortest_contact_between_layers_Å": 3.9}, "structure": {"free_layer": {"layer_group_in_its_standard_setting": "pmmn", "cell": {"a": 3.708, "b": 5.304, "gamma": 90.0}, "columns": ["element", "x", "y", "height_Å"], "atoms": [["Zr", 0.75, 0.25, -1.356], ["Zr", 0.25, 0.75, 1.356], ["Se", 0.25, 0.0297, -3.029], ["Se", 0.25, 0.4703, -3.029], ["Se", 0.75, 0.5297, 3.029], ["Se", 0.75, 0.9703, 3.029], ["S", 0.75, 0.75, -0.466], ["S", 0.25, 0.25, 0.466]], "relaxed_in": "r²SCAN+rVV10"}, "bulk_crystal": {"cell": {"a": 5.288, "b": 3.709, "c": 9.36, "beta": 97.61}, "sites": [["Zr", "2e", 0.2167, 0.25, 0.3536], ["Se", "2e", 0.0512, 0.25, 0.8226], ["Se", "2e", 0.6108, 0.25, 0.8305], ["S", "2e", 0.7375, 0.25, 0.4497]], "relaxed_in": "r²SCAN+rVV10", "starting_structure": "a calculated one from the Open Quantum Materials Database"}}, "ground_state": {"method": "r²SCAN+rVV10", "program": "dft", "energy_above_hull_meV_per_atom": 0, "magnetic_order": "none"}, "notes_on_the_results": {"notes": ["Where the edges lie is less sure than the gap, since other valleys may come close.", "In HSE06, by the DFT code, at the same positions and without spin–orbit coupling, the layer's gap is 1.47 eV, indirect by 0.17 eV. The crystal's gap in HSE06 is 1.28 eV.", "The remaining notes are on the crystal's structure and ground state.", "At its size, the gap in r²SCAN+rVV10 is typically 20 to 40% too narrow, by our tests, and can be under half the real one."]}, "run_times": {"this_property": ["r²SCAN+rVV10 single point, 6 runs (8 atoms): from 12 s (54 k-points, cell with vacuum) to 19 s (216 k-points) on 4 vCPUs (AMD EPYC), summing to 93 s.", "r²SCAN+rVV10 single point (8 atoms, 216 k-points): 9 s on 16 vCPUs (AMD EPYC).", "r²SCAN+rVV10 relaxation in a fixed cell, 4 runs (8 atoms, 54 k-points, cell with vacuum): from 7 s (4 steps) to 12 s (5 steps) on 16 vCPUs (AMD EPYC), summing to 38 s.", "r²SCAN+rVV10 single point with band energies (8 atoms, 54 k-points, bands at 82 k-points, cell with vacuum): 12 s on 16 vCPUs (AMD EPYC).", "r²SCAN+rVV10 single point with band energies, 5 runs (8 atoms, 54 k-points, cell with vacuum): from 12 s (bands at 15 k-points) to 21 s (bands at 27 k-points) on 4 vCPUs (AMD EPYC), summing to 79 s.", "HSE06 single point with band energies (8 atoms, 50 k-points, bands at 3 k-points): 28 s on 32 vCPUs (AMD EPYC).", "HSE06 single point with band energies (8 atoms, 80 k-points, bands at 3 k-points): 24 s on 16 vCPUs (Intel Xeon).", "Together these used 49 vCPU-minutes."]}}